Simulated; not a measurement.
{"series": "Core levels after adsorption of the hydrides of Ge, As, Se and Br on Ru(0001), with a quarter layer of O in hcp hollows (2×2)", "what_changes": "the element", "about": "These values are gathered from the members' own records, and the series may have further members that aren't given here. A pair of members is compared in the methods that have both. The methods disagree on it if two put it in opposite orders, each by more than any stated margin, and it's otherwise too close to tell if one is within that margin. Signs are counted likewise. A percentage is null where the mean size is within the margin. Agreement between methods doesn't show that they're right.", "quantities": [{"quantity": "shift of the named atom's line from the free molecule's, in eV", "methods_and_checks": ["Plane-wave PAW DFT in VASP 6.6.1, as the difference of total energies with and without a core hole, corrected on a surface for the hole's periodic images. Each functional takes the same structure, which r²SCAN+rVV10 in our DFT code relaxed, mostly from a learned potential's proposal. Each element's binding energies are tied to one measured line, so the functionals' agreement on their size shows little, and it's their changes between members that test them. The runs have a frozen core, and on our test molecules r²SCAN's 2p shifts of Al, Si, P and S were on average 6 to 7% larger than all-electron PySCF's, by up to 0.6 eV, and some metals' were off by as large a share or more. A small shift whose initial- and final-state parts nearly cancel can be off by a larger one. A member with unlike atoms of an element gives the sort that its note names. Unless the quantity names an element, that atom can be of another element from one member to the next, as the one that binds comes first. Outside metals each face has its own zero, its vacuum level, so a change of binding energy between faces includes that of their potentials, and spectra wouldn't show it as it stands. Members can differ in their site and coverage, and their own records have the known errors."], "members": [{"member": "AsH3", "note": "3d5/2 of As in AsH3, bonded to 3 H, and to Ru of the surface; counted from free AsH3's As bonded to 3 H; its sort is unchecked against measurements", "r²SCAN": -1.38, "RPBE": -1.53, "PBEsol": -1.32}, {"member": "H2Se", "note": "3d5/2 of Se in H2Se, bonded to 2 H, and to Ru of the surface; counted from free H2Se's Se bonded to 2 H; its sort is unchecked against measurements", "r²SCAN": -1.25, "RPBE": -1.42, "PBEsol": -1.21}, {"member": "HBr", "note": "3d5/2 of Br in HBr, bonded to H, and to Ru of the surface; counted from free HBr's Br bonded to H; its own record has a doubt", "r²SCAN": -1.63, "RPBE": -1.8, "PBEsol": -1.62}], "agreement": {"margin": 0.1, "all methods": {"on_each_member's_sign": {"agree": 3, "disagree": 0}, "on_each_pair's_order": {"agree": 3, "disagree": 0}}, "RPBE against r²SCAN": {"on_each_member's_sign": {"agree": 3, "disagree": 0}, "on_each_pair's_order": {"agree": 3, "disagree": 0}, "mean_difference": -0.163, "mean_absolute_difference_as_percent_of_the_mean_size": 11.5, "mean_absolute_difference_in_changes_between_members_as_percent_of_their_mean_size": 5.3}, "PBEsol against r²SCAN": {"on_each_member's_sign": {"agree": 3, "disagree": 0}, "on_each_pair's_order": {"agree": 3, "disagree": 0}, "mean_difference": 0.0367, "mean_absolute_difference_as_percent_of_the_mean_size": 2.6, "mean_absolute_difference_in_changes_between_members_as_percent_of_their_mean_size": 13.2}}}, {"quantity": "shift from the substrate's own line, of a surface atom that the species has changed, in eV", "methods_and_checks": ["Plane-wave PAW DFT in VASP 6.6.1, as the difference of total energies with and without a core hole, corrected on a surface for the hole's periodic images. Each functional takes the same structure, which r²SCAN+rVV10 in our DFT code relaxed, mostly from a learned potential's proposal. Each element's binding energies are tied to one measured line, so the functionals' agreement on their size shows little, and it's their changes between members that test them. The runs have a frozen core, and on our test molecules r²SCAN's 2p shifts of Al, Si, P and S were on average 6 to 7% larger than all-electron PySCF's, by up to 0.6 eV, and some metals' were off by as large a share or more. A small shift whose initial- and final-state parts nearly cancel can be off by a larger one. A member with unlike atoms of an element gives the sort that its note names. Unless the quantity names an element, that atom can be of another element from one member to the next, as the one that binds comes first. Outside metals each face has its own zero, its vacuum level, so a change of binding energy between faces includes that of their potentials, and spectra wouldn't show it as it stands. Members can differ in their site and coverage, and their own records have the known errors."], "members": [{"member": "AsH3", "note": "3d5/2 of surface Ru bonded to 9 Ru, and to As of the species; its sort is unchecked against measurements", "r²SCAN": -0.36, "RPBE": -0.34, "PBEsol": -0.33}, {"member": "H2Se", "note": "3d5/2 of surface Ru bonded to 9 Ru, and to Se of the species; its sort is unchecked against measurements", "r²SCAN": -0.37, "RPBE": -0.34, "PBEsol": -0.32}, {"member": "HBr", "note": "3d5/2 of surface Ru bonded to 9 Ru, and to Br of the species; its own record has a doubt", "r²SCAN": -0.4, "RPBE": -0.37, "PBEsol": -0.34}], "agreement": {"margin": 0.1, "all methods": {"on_each_member's_sign": {"agree": 3, "disagree": 0}, "on_each_pair's_order": {"agree": 0, "disagree": 0, "too_close_to_tell": 3}}, "RPBE against r²SCAN": {"on_each_member's_sign": {"agree": 3, "disagree": 0}, "on_each_pair's_order": {"agree": 0, "disagree": 0, "too_close_to_tell": 3}, "mean_difference": 0.0267, "mean_absolute_difference_as_percent_of_the_mean_size": 7.1, "mean_absolute_difference_in_changes_between_members_as_percent_of_their_mean_size": null}, "PBEsol against r²SCAN": {"on_each_member's_sign": {"agree": 3, "disagree": 0}, "on_each_pair's_order": {"agree": 0, "disagree": 0, "too_close_to_tell": 3}, "mean_difference": 0.0467, "mean_absolute_difference_as_percent_of_the_mean_size": 12.4, "mean_absolute_difference_in_changes_between_members_as_percent_of_their_mean_size": null}}}]}